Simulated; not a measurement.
{"formula": "Sc6MgCo2", "space_group": "Immm", "property": "electric field gradients and quadrupole couplings", "method": {"name": "r²SCAN", "program": "dft", "known_error": "In our tests on 74 crystals, none a known magnet or with a U, 83 quadrupole couplings lay typically 10% from the measured ones, but small ones can be far off, and in four salts with nearly degenerate d orbitals Fe's Mössbauer splittings were mostly 1.6 to 3 times too large."}, "notes": ["The gradients are for atoms at rest. Vzz is the tensor's principal value of largest size. A coupling is the size of eQVzz/h, for the isotope's tabulated quadrupole moment Q (Stone, IAEA, INDC(NDS)-0833, 2021). A site's number counts its element's sites in the structure's order.", "The gradients are those of the magnetic state, whose order, uneven filling of the orbitals or slight distortion can give a site a gradient or an asymmetry that the structure's symmetry forbids. Where it makes a site's atoms differ, the largest is given. An NQR line leaves out the hyperfine field of that order, which would split it.", "The remaining notes are on the crystal's structure and ground state.", "r²SCAN puts the magnetic metals Cr, Fe and Co too low in energy beside many of their compounds, so one that has been made can seem unstable, most of all where that element is among its competing phases."], "caution": "Some of these results are doubtful; see the notes after them.", "values": {"sites": {"Sc1": {"Vzz_1e21_V_per_m2": -1.64, "asymmetry": 0.75, "Vzz_axis": "along b", "isotope": "45Sc", "quadrupole_coupling_size_MHz": 8.7, "highest_NQR_line_MHz": 1.75}, "Sc2": {"Vzz_1e21_V_per_m2": -0.25, "asymmetry": 0.83, "Vzz_axis": "at 67° to its shortest bond (to Co)", "isotope": "45Sc", "quadrupole_coupling_size_MHz": 1.32, "highest_NQR_line_MHz": 0.263}, "Sc3": {"Vzz_1e21_V_per_m2": -4.17, "asymmetry": 0.18, "Vzz_axis": "at 23° to its shortest bond (to Co)", "isotope": "45Sc", "quadrupole_coupling_size_MHz": 22.2, "highest_NQR_line_MHz": 4.74}, "Mg1": {"Vzz_1e21_V_per_m2": 1.07, "asymmetry": 0.21, "isotope": "25Mg", "quadrupole_coupling_size_MHz": 5.15, "highest_NQR_line_MHz": 1.53}, "Mg2": {"Vzz_1e21_V_per_m2": -0.93, "asymmetry": 0.5, "isotope": "25Mg", "quadrupole_coupling_size_MHz": 4.49, "highest_NQR_line_MHz": 1.29}, "Co1": {"Vzz_1e21_V_per_m2": 8.54, "asymmetry": 0.15, "isotope": "59Co", "quadrupole_coupling_size_MHz": 86.8, "highest_NQR_line_MHz": 18.5}, "Co2": {"Vzz_1e21_V_per_m2": -5.44, "asymmetry": 0.56, "isotope": "59Co", "quadrupole_coupling_size_MHz": 55.2, "highest_NQR_line_MHz": 11.4}}}, "structure": {"cell": {"a": 8.718, "b": 9.149, "c": 9.239}, "sites": [["Sc", "8l", 0, 0.2144, 0.2354], ["Sc", "8m", 0.3095, 0, 0.3212], ["Sc", "8n", 0.2857, 0.1871, 0], ["Mg", "2a", 0, 0, 0], ["Mg", "2c", 0.5, 0.5, 0], ["Co", "4g", 0, 0.3404, 0], ["Co", "4j", 0.5, 0, 0.1183]], "relaxed_in": "r²SCAN", "starting_structure": "a calculated one from the Alexandria database"}, "ground_state": {"method": "r²SCAN", "program": "dft", "energy_above_hull_meV_per_atom": 76, "magnetic_order": "antiferromagnetic", "kind_of_order_is_decided_in_this_method": false}, "notes_on_the_results": {"notes": ["At Mg1, Mg2, Co1 and Co2, a coarser mesh of k-points may change the gradient by up to a quarter, or by 0.04 × 10²¹ V/m² where it is small.", "Where the asymmetry is near 1, Vzz's sign and axis say little.", "The remaining notes are on the crystal's structure and ground state.", "The magnetic order is undecided, since the lowest states are too close to rank with confidence. DFT often gives a metal weak moments that the real one lacks, so this one's may not be real."]}, "run_times": {"this_property": ["r²SCAN single point with electric field gradients, 2 runs (36 atoms, spin-polarised): 10 min (128 k-points) and 28 min (96 k-points) on 16 vCPUs (Intel Xeon)."]}}